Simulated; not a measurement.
{"formula": "Na2VO(P2O7)", "space_group": "P2_1/c", "property": "surface energy and band edges", "of": {"face": "(0 1 0)", "termination": "O, with Na at 0.32 Å beneath it as cut"}, "method": {"name": "r²SCAN+U (U = 1 eV on V) on a slab, with HSE06 for the band edges that are marked so", "program": "dft", "known_error": "Magnets with a gap are untested, and on ten faces of other crystals ionisation energies were on average 0.8 eV too low in r²SCAN and 0.4 eV off in HSE06, and up to 1.7 and 1.1 too low. No slab in those tests had a U."}, "notes": ["The slab was started in the crystal's magnetic order, and no other was tried at the face.", "The moments are sizes, for each element's outermost atoms, however deep those lie. Each is within a sphere whose radius is about 0.4 of its atom's shortest bond, so a change in that bond at the face changes the value by that alone.", "The cut breaks 21.0 Na–O (2.28 to 3.21 Å) bonds per nm², for the two new faces together.", "In the slab's middle, the orbitals that have a U started from the crystal's own filling. Near its faces they went on from a thinner slab's, which had started from that too. The free atoms were slightly shaken. The outer ions' other fillings weren't searched, and one may lie lower.", "The slab is bare and stoichiometric. A learned potential (PET-OMat) chose its cut and starting positions, from which r²SCAN+U relaxed it, with its middle held. A reconstruction may have been missed.", "The remaining notes are on the crystal's structure and ground state.", "r²SCAN+U can choose the wrong magnetic order, or give one to a crystal that really has none.", "A U can give moments to a compound with one d electron that really has none, as it does the metal SrVO₃, and VO₂, whose ions really pair."], "caution": "Some of these results are doubtful; see the notes after them.", "structure": {"cell": {"a": 7.694, "b": 13.344, "c": 6.284, "beta": 99.56}, "sites": [["Na", "4e", 0.03, 0.1306, 0.4401], ["Na", "4e", 0.4342, 0.2123, 0.34], ["V", "4e", 0.2719, 0.5753, 0.7336], ["P", "4e", 0.1404, 0.1344, 0.9609], ["P", "4e", 0.328, 0.5187, 0.252], ["O", "4e", 0.0332, 0.6393, 0.6977], ["O", "4e", 0.1351, 0.0626, 0.1463], ["O", "4e", 0.2132, 0.2359, 0.0298], ["O", "4e", 0.2159, 0.5339, 0.0294], ["O", "4e", 0.27, 0.5907, 0.4145], ["O", "4e", 0.2854, 0.0924, 0.8205], ["O", "4e", 0.3912, 0.6717, 0.8184], ["O", "4e", 0.4766, 0.0246, 0.2555]], "relaxed_in": "r²SCAN+U (U = 1 eV on V)", "starting_structure": "a calculated one from the Materials Project", "slab": {"atoms": 104, "thickness_A": 26.7, "surface_cell": {"a": 6.28, "b": 7.69, "gamma": 99.6}}}, "values": {"surface_energy_J_per_m2": 0.4, "ionisation_energy_eV": 5.6, "electron_affinity_eV": 3.26, "ionisation_energy_hse06_eV": 6.69, "electron_affinity_hse06_eV": 2.65, "gap_at_face_eV": 2.35, "tensile_surface_stress_averaged_over_directions_N_per_m": 0.7, "outer_atoms_move_out_from_slab_middle_A": {"O": -0.06}, "moment_within_spheres_of_topmost_atoms_μB": {"V": 0.74}, "their_moment_within_spheres_in_the_crystal_μB": {"V": 0.74}}, "ground_state": {"method": "r²SCAN+U", "program": "dft", "energy_above_hull_meV_per_atom": 9, "magnetic_order": "ferrimagnetic", "kind_of_order_is_decided_in_this_method": false}, "notes_on_the_results": {"notes": ["In HSE06 the crystal and the slab may have their open shells in different states, so its band edges are less sure.", "Another cut of this face gives 0.35 J/m².", "The remaining notes are on the crystal's structure and ground state.", "Learned potentials relaxed some other structures of this formula and put them higher, and DFT didn't calculate them, so one may still be lower.", "The magnetic order is undecided, since the lowest states are too close to rank with confidence.", "The gap depends on the order: in r²SCAN+U and on the same k-points, another state, with opposed spins and no net moment, has a gap that is 0.17 eV wider."]}, "run_times": {"this_property": ["The learned potential PET-OMat, first guess at the structure, which DFT may not use (52 atoms): 15 s on 4 vCPUs (Intel Xeon).", "The learned potential PET-OMat, screening and relaxations of candidate slabs, 6 runs: from 9 s (at most 96 atoms) to 24 min (at most 200 atoms, 11 faces) on 16 vCPUs, summing to 38 min.", "r²SCAN+U relaxation in a fixed cell, 13 runs (spin-polarised): from 53 s (52 atoms, 9 k-points, cell with vacuum, 8 steps) to 12 min (104 atoms, 6 k-points, cell with vacuum, 9 steps) on 16 vCPUs, summing to 53 min.", "r²SCAN+U single point, 18 runs (spin-polarised): from 13 s (52 atoms, 4 k-points, cell with vacuum) to 12 min (156 atoms, 8 k-points, cell with vacuum) on 16 vCPUs, summing to 39 min.", "r²SCAN+U single point with band energies, 6 runs (spin-polarised): from 34 s (52 atoms, 12 k-points, bands at 1 k-point) to 12 min (156 atoms, 8 k-points, bands at 17 k-points, cell with vacuum) on 16 vCPUs, summing to 33 min.", "HSE06 single point with band energies (52 atoms, 12 k-points, bands at 2 k-points, spin-polarised): 1.7 min on 32 vCPUs (Intel Xeon).", "HSE06 single point, 2 runs (52 atoms, 4 k-points, spin-polarised, cell with vacuum): 18 to 41 min each on 16 vCPUs.", "HSE06 single point, 3 runs (104 atoms, 2 k-points, spin-polarised, cell with vacuum): 41 to 53 min each on 32 vCPUs (Intel Xeon), summing to 2.4 h.", "Together these used 137 vCPU-hours.", "These runs were for 5 cuts of its faces together."]}}